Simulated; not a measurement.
{"formula": "KNO3", "space_group": "Pnma", "property": "relaxed structure and ground state", "method": {"name": "r²SCAN+rVV10", "program": "dft", "in_general": "The crystal is relaxed with density functional theory in a plane-wave PAW code, using r²SCAN+rVV10, with spin. That is r²SCAN, a meta-GGA functional, with the nonlocal rVV10 term for dispersion forces. DFT starts from a learned potential's guess (PET-MAD or PET-OMat) where that lies near the starting structure, and from the starting structure too where the guess goes far. A few collinear magnetic orders are tried wherever a moment survives, and the relaxation keeps the starting symmetry unless such an order lowers it. All this is at 0 K, for perfectly ordered crystals, without zero-point energy, spin–orbit coupling or a Hubbard U."}, "structure": {"cell": {"a": 6.051, "b": 5.387, "c": 9.135}, "sites": [["K", "4c", 0.245, 0.25, 0.0835], ["N", "4c", 0.0973, 0.25, 0.7458], ["O", "4c", 0.1011, 0.25, 0.6086], ["O", "8d", 0.0973, 0.0484, 0.8146]], "relaxed_in": "r²SCAN+rVV10", "starting_structure": "a measured one from the Crystallography Open Database", "before_relaxation": {"space_group": "Pnma", "cell": {"a": 6.431, "b": 5.414, "c": 9.166}, "sites": [["K", "4c", 0.2432, 0.25, 0.0834], ["N", "4c", 0.0848, 0.25, 0.7452], ["O", "4c", 0.0893, 0.25, 0.6098], ["O", "8d", 0.0849, 0.0508, 0.8134]]}}, "values": {"volume_Å3_per_atom": 14.89, "density_g_per_cm3": 2.26, "formation_energy_eV_per_atom": -1.109, "cohesive_energy_eV_per_atom": 3.96, "band_gap_eV": 3.45, "least_direct_gap_eV": 3.45, "magnetic_order": "none"}, "measured": ["Measured at 298 K: a = 6.431 Å, b = 5.414 Å and c = 9.166 Å (Nimmo and Lucas, Journal of Physics C Solid State Physics, 1973; COD 9012754). The relaxed volume is 6.7% smaller. In the measured cell, the relaxed fractional coordinates put every atom within 0.09 Å of its measured place."], "notes_on_the_results": {"notes": ["Relaxed KNO₃: space group Pnma, 20 atoms in the primitive cell, 14.89 Å³ per atom, 2.26 g/cm³", "Neighbours: K has 9 O at 2.78 to 2.86 Å. N has 3 O at 1.25 Å. O1 has 1 N at 1.25 Å and 3 K (1 at 2.78 and 2 at 2.86 Å). O2 has 1 N at 1.25 Å and 3 K (1 at 2.78, 1 at 2.82 and 1 at 2.83 Å).", "Formation energy: −1.109 eV per atom, from bcc K (space group Im-3m), N₂ molecules and O₂ molecules.", "Magnetism: no moments survive from a start with parallel spins.", "Band gap (r²SCAN+rVV10): 3.45 eV, direct, at Γ. The valence bands are as high at a point near k = (0.2, 0, 0), to within 0.01 eV. Here k is in the reciprocal axes of the conventional cell."]}, "run_times": {"this_calculation": ["r²SCAN+rVV10 single point (20 atoms, 36 k-points, spin-polarised): 10 s on 4 vCPUs (AMD EPYC).", "r²SCAN+rVV10 single point (20 atoms, 120 k-points): 8 s on 16 vCPUs (Intel Xeon).", "r²SCAN+rVV10 relaxation (20 atoms, 36 k-points, 8 steps): 20 s on 16 vCPUs (Intel Xeon).", "r²SCAN+rVV10 single point with band energies (20 atoms, 36 k-points, bands at 73 k-points): 18 s on 16 vCPUs (AMD EPYC).", "r²SCAN+rVV10 single point with band energies (20 atoms, 36 k-points, bands at 11 k-points): 6 s on 4 vCPUs (AMD EPYC).", "Together these used 13 vCPU-minutes."]}}